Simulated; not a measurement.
{"formula": "RhBiSb", "space_group": "P2_1/c", "property": "orbital make-up of the electronic states", "method": {"name": "r²SCAN, with Löwdin's projections of the states", "program": "our DFT code", "known_error": "In our tests on 61 crystals, our DFT code and VASP agreed within 0.05 eV on a centre and 1 point on a share nine times in ten, but another choice of orbitals often changes a share by 10 to 60% of itself, and typically moves a centre by 0.1 eV, or by 0.3 for an early metal's d and 0.7 for a metal's p."}, "notes": ["Our DFT code projects the states on free atoms' orbitals, made orthogonal by Löwdin's method, and our own script averages over energy, so counts and shares are approximate.", "A shell's centre is the mean energy of the middle 80% of its filled states, over all its element's atoms, and its marks are the means around their 10% and 90% points. Its count includes its share of the bonds, so a formally empty shell has one too.", "Energies are from the Fermi level, and states are counted down to −12 eV, or −17 for Bi 6s, Bi 6p, Sb 5s and Sb 5p. A shell may have gaps between its marks, so its centre is a mean and needn't be a level. Weight in a distant band can pull a mark far out, and the centre too.", "Densities of states are of both spins, and are converged to about 5%, except beside narrow peaks and in dips. Those at the Fermi level are averaged over about 0.1 eV, so beside a steep edge they take in its tail.", "The rest of the states lies in shells that aren't named, such as most elements' outer s, or in no orbital, as between the atoms. Most metals' empty p shells aren't projected on, so their neighbours' counts and shares take in part of that weight.", "These states are calculated without spin–orbit coupling, which would split Bi 6p and Sb 5p."], "structure": {"cell": {"a": 6.809, "b": 6.727, "c": 6.867, "beta": 116.28}, "sites": [["Rh", "4e", 0.2188, 0.0071, 0.2106], ["Bi", "4e", 0.3497, 0.6383, 0.1307], ["Sb", "4e", 0.1527, 0.1404, 0.831]], "relaxed_in": "r²SCAN", "starting_structure": "a calculated one, made by putting other elements into a structure from the Materials Project or the Crystallography Open Database and relaxing it with the learned potential PET-OMat"}, "values": {"filled_shells": {"Rh 4d": {"electrons_per_atom": 8.4, "centre_eV": -2.83, "lower_mark_eV": -4.6, "upper_mark_eV": -1.4}, "Bi 6s": {"electrons_per_atom": 1.8, "centre_eV": -11.06, "lower_mark_eV": -12.3, "upper_mark_eV": -6.8}, "Bi 6p": {"electrons_per_atom": 3.1, "centre_eV": -2.97, "lower_mark_eV": -6.4, "upper_mark_eV": -0.8}, "Sb 5s": {"electrons_per_atom": 1.7, "centre_eV": -9.55, "lower_mark_eV": -11.5, "upper_mark_eV": -5.3}, "Sb 5p": {"electrons_per_atom": 3.2, "centre_eV": -3.31, "lower_mark_eV": -6.2, "upper_mark_eV": -0.9}}, "states_at_the_fermi_level_per_eV_per_atom": 0.095, "mean_states_per_eV_per_atom_in_ranges_from_the_fermi_level": {"−1.5 to 0 eV": 0.58, "−0.3 to 0 eV": 0.12, "0 to 0.3 eV": 0.19, "0 to 1.5 eV": 0.4}, "shares_at_the_fermi_level_percent": {"Bi 6p": 32, "Rh 4d": 28, "Sb 5p": 27, "Sb 5s": 6, "Bi 6s": 3, "the rest": 4}, "states_at_the_fermi_level_per_eV_per_atom_of_its_element": {"Rh 4d": 0.078, "Bi 6s": 0.01, "Bi 6p": 0.091, "Sb 5s": 0.016, "Sb 5p": 0.078}}, "ground_state": {"method": "r²SCAN", "program": "our DFT code", "energy_above_hull_meV_per_atom": 0, "magnetic_order": "none"}, "notes_on_the_results": {"notes": ["Within 1.5 eV of the Fermi level the density of states, per eV and atom and averaged over about 0.1 eV, is highest (1.14) at −1.40 eV. Within 1.5 eV of the Fermi level it is lowest (0.085) at −0.05 eV.", "The remaining notes are on the crystal's structure and ground state.", "Spin–orbit coupling takes the ground state's density of states at the Fermi level from 0.09 to 0.07 per eV per atom."]}, "run_times": {"this_property": ["Our DFT code, r²SCAN single point with density of states (12 atoms, 6×6×6 k-mesh, 1,210-point k-mesh for the density of states): 75 s on 16 vCPUs (AMD EPYC)."]}}